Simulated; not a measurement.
{"title": "Diffusion of Ge through TaB₂, by Ta vacancies", "series": ["Ge in conducting borides, oxides and phosphides, on a metal's site", "Guests in TaB₂, on the Ta site"], "method": "Plane-wave PAW DFT in our DFT code, in a neutral periodic cell of the ideal crystal, of fixed size, at 0 K, with no zero-point energy or spin–orbit coupling. The learned potentials PET-MAD-S 1.6 and PET-OMat-S 1.0 proposed starting structures, and give none of the values. r²SCAN relaxed them with quicker settings: a 2×2×2 k-mesh, a smearing of 0.2 eV, coarser grids, larger cores for a host's late metals, and plane waves that fade out around 390 eV. r²SCAN's energies are single points at those structures, on a 6×6×5 mesh (interpolated from a coarser one) with that cutoff at 390 eV and a search for lower electronic and magnetic states, and are extrapolated from a smearing of 0.1 eV to none. PBEsol, RPBE and optB86b-vdW gave single points on the coarse mesh, with spin only where r²SCAN has moments and with those structures stretched to each one's own lattice, and take r²SCAN's correction for the mesh. Tantalum has 13 valence electrons.", "search": "As the barrier was high, each potential led a search of its own. In the one that is kept, the potential found 29 forms and tried 202 paths between them. Over both, r²SCAN made 41 relaxations, screened the saddles that could matter by single points, and made 19 climbing-image elastic bands, from bent starts. No saddle's vibrations were calculated. The search allows one vacancy, within 5.6 Å of the guest, and at most one host atom on a wrong site, so it leaves out clusters of vacancies. This is diffusion through the perfect lattice, while in a real film grain boundaries are often much faster.", "definitions": "The migration barrier is the highest saddle of the lowest path found on which the guest can travel without end, over the defect's lowest form. The pair has to travel as a whole, so the vacancy must also get round the guest, or leave it and come back. A binding energy is positive where the two attract. The activation energies are the highest saddle over the lone guest on its site, with and without the cost of making the vacancy, and hold at low temperature while few guests are paired. But where a vacancy costs less than the binding energy, most guests on these sites are paired in equilibrium, so the one with equilibrium vacancies counts from the pair, and equals the migration barrier. Clusters aren't allowed for. A guest that prefers another sort of site has to pay that difference too. A removed host atom joins its own pure element (body-centred cubic Ta; α-rhombohedral B), so energies for different sites aren't for one equilibrium. A relaxation volume is by how much the defect would swell the crystal at a fixed shape (which the bulk modulus also assumes), and directions are on the conventional cell's three axes.", "known_errors": "Against measurements, the main method's activation energies with equilibrium vacancies, taken at a pure element's chemical potential or midway between the two and not at these records' narrower limits, were 51% off on average (2.25 eV, and at worst 101% too high, for Mo in MoSi₂) for 10 cases in TiC, ZrC, NbC, NiAl, MoSi₂, TiSi₂, CoSi₂ and TiN, and 9 were too high. That misses our mark for the values. The other functionals erred alike. The cell's size and the search's limits explain a part. The rest, which wasn't tested, is probably that real samples are off stoichiometry, and diffuse by clusters of defects or along boundaries. So diffusion in a real film may be many decades faster. The barrier wasn't checked apart from the other terms. In tests, a final mesh 1.6 times as dense moved 9 barriers by 0.01 eV on average (0.4% of their size, and 0.03 eV at most), and 21 vacancies' formation energies by 0.03 eV on average (1.4% of their size, and 0.13 eV at most). Cells of twice the size moved 14 barriers by 0.09 eV on average (3.0% of their size, and 0.39 eV at most), and 12 vacancies' formation energies by 0.07 eV on average (2.3% of their size, and 0.29 eV at most). VASP in our DFT code's place moved 7 barriers by 0.01 eV on average (0.3% of their size, and 0.02 eV at most), and 4 vacancies' formation energies by 0.01 eV on average (0.3% of their size, and 0.02 eV at most). The search can miss a lower path or form. Of 53 routes that a test searched again, twice as hard and with other potentials, 4 ended with a saddle or a resting form over 0.1 eV lower, and 2 with one that much higher, by up to 23% of the barrier. Binding energies are less sure in proportion. The denser mesh moved 7 of them by 0.03 eV on average (9% of their size, and 0.06 eV at most), and the larger cells moved 10 by 0.04 eV (10%, and 0.14 eV at most).", "doubts": ["Some of these results are doubtful; see the notes after them."], "host": {"name": "TaB₂", "structure": "AlB₂ type", "space_group": "P6/mmm (191)", "r²SCAN lattice constants, Å": [3.09, 3.09, 3.304], "r²SCAN bulk modulus, GPa": 315, "supercell": "192 sites, at least 12.36 Å from their images", "formation energy, eV per atom": {"r²SCAN": -0.68, "PBEsol": -0.71, "RPBE": -0.63, "optB86b-vdW": -0.66}, "r²SCAN mean Bader charges, e": {"Ta": 1.53, "B": -0.76}}, "values": {"migration barrier, eV": {"r²SCAN": 4.51, "PBEsol": 4.88, "RPBE": 4.45, "optB86b-vdW": 4.56}, "vacancy's formation energy, eV": {"against pure Ta": {"r²SCAN": 0.17, "PBEsol": 0.76, "RPBE": 0.18, "optB86b-vdW": 0.42}}, "binding energy of the lowest pair, eV": {"r²SCAN": 0.21, "PBEsol": 0.04, "RPBE": 0.04, "optB86b-vdW": 0.06}, "activation energy at a fixed concentration of vacancies, eV": {"r²SCAN": 4.3, "PBEsol": 4.83, "RPBE": 4.41, "optB86b-vdW": 4.5}, "r²SCAN binding energy of a pair 5.35 Å apart, partly with the quicker settings, eV": -0.01, "the path's highest hop that moves the guest": {"in which": "the guest moves 2.09 Å", "its top over the lowest pair, eV": {"r²SCAN": 0.74, "PBEsol": 0.95, "RPBE": 0.94, "optB86b-vdW": 0.91}}, "directions": "That barrier is for travel within the (0 0 1) plane or any equivalent. A vacancy that goes further than 5.6 Å from the guest wasn't tried, and might open more directions at that barrier.", "migration barrier in all three dimensions (an upper bound), eV": {"r²SCAN": 7.23, "PBEsol": 7.59, "RPBE": 7.05, "optB86b-vdW": 7.29}, "agreement": "r²SCAN, PBEsol, RPBE and optB86b-vdW put the migration barrier from 4.45 to 4.88 eV, a spread of 10% of r²SCAN's value."}, "rates": {"about": "Each is log₁₀ of a rate in s⁻¹, as ν exp(−E/kT) with that functional's energy. ν is 3.5 THz, the frequency in a sine-shaped well of the limiting hop's r²SCAN height, length and mass. That leaves out the entropy and the number of equivalent hops, which can add two or more decades, and an error of 0.1 eV is 0.75 decades at 400 °C.", "one pair's passages over the highest saddle": {"100 °C": {"r²SCAN": -48.4, "PBEsol": -53.3, "RPBE": -47.5, "optB86b-vdW": -49.0}, "400 °C": {"r²SCAN": -21.2, "PBEsol": -24.0, "RPBE": -20.7, "optB86b-vdW": -21.6}, "800 °C": {"r²SCAN": -8.6, "PBEsol": -10.4, "RPBE": -8.3, "optB86b-vdW": -8.9}}}, "the lowest form, in r²SCAN": {"form": "The guest is on a site of Ta, 0.5 Å from its centre. Empty site: Ta (2.6 Å from the guest).", "guest's nearest atoms' distances, Å": {"B": [2.18, 2.18, 2.19, 2.19, 2.49, 2.49, 2.5, 2.5, 2.73, 2.74, 2.74, 2.74]}, "guest's Bader charge, e": 0.66, "guest's Bader volume, Å³": 11.8, "guest's moment, μB": 0.0, "relaxation volume, Å³": -0.7, "atoms around the guest (x y z from it, Å)": "B 1.31 -0.49 -1.68; B 1.31 -0.49 1.68; B -0.24 -1.38 -1.68; B -0.24 -1.38 1.68; B 1.29 1.32 -1.67; B 1.29 1.32 1.67; B -1.80 -0.46 -1.67; B -1.80 -0.46 1.67; B -0.26 2.19 -1.62; B -0.26 2.19 1.62; B -1.78 1.31 -1.63; B -1.78 1.31 1.63; Ta 2.86 0.42 0.00; Ta -1.81 -2.26 0.00; Ta 1.29 3.11 0.00; Ta -3.35 0.42 0.00; Ta -0.26 0.44 -3.36; Ta -0.26 0.44 3.36"}, "the highest saddle, in r²SCAN": {"on a hop in which": "an atom of Ta moves 3.1 Å", "that atom's nearest atoms' distances, Å": {"B": [2.08, 2.08, 2.32, 2.32, 2.46, 2.46, 2.46, 2.46], "Ge": [2.46]}, "guest's nearest atoms' distances, Å": {"B": [2.17, 2.17, 2.35, 2.35, 2.35, 2.35, 2.65, 2.65, 2.65, 2.65], "Ta": [2.46, 2.73, 2.73]}, "guest's Bader charge, e": 0.47, "guest's Bader volume, Å³": 11.1, "guest's moment, μB": 0.0, "relaxation volume, Å³": 5.0, "atoms around the guest (x y z from it, Å)": "B 0.00 1.30 -1.73; B 0.00 1.30 1.73; B -1.55 0.39 -1.72; B -1.55 0.39 1.72; B 1.55 0.39 -1.72; B 1.55 0.39 1.72; Ta 0.00 -2.46 0.00; B -1.50 -1.42 1.66; B -1.50 -1.42 -1.66; B 1.50 -1.42 1.66; B 1.50 -1.42 -1.66; Ta -1.57 2.23 0.00; Ta 1.58 2.23 0.00; B 0.00 -2.25 -2.07; B 0.00 -2.25 2.07; Ta -3.05 -0.53 0.00; Ta 3.05 -0.53 0.00; Ta 0.00 -0.45 -3.44; Ta 0.00 -0.45 3.44"}, "path": {"about": "Energies here are r²SCAN's with the quicker settings, over form A, which is the lowest with the final ones. These hops can be repeated without end, and each round advances the guest by 1.55 Å along [1 0 0] on average.", "forms": {"A": {"energy, eV": 0.0, "form": "The guest is on a site of Ta, 0.5 Å from its centre. Empty site: Ta (2.6 Å from the guest)."}}, "hops": [{"from": "A", "to": "A", "in which": "an atom of Ta moves 3.1 Å", "top, eV": 4.44}, {"from": "A", "to": "A", "in which": "the guest moves 2.09 Å", "top, eV": 0.8}]}, "notes_on_the_results": {"doubts": ["In r²SCAN this ideal crystal would gain by forming vacancies at any chemical potentials, so a real one probably differs from it, and nothing is given for an equilibrium.", "A host atom's hop limits the path, and atoms can take wrong sites well under its top. Cycles with two host atoms on wrong sites weren't tried, so the barrier is an upper bound."]}, "run_times": ["r²SCAN relaxation of the perfect supercell, in our DFT code (192 atoms): 106 s on 16 vCPUs (AMD EPYC).", "r²SCAN single points at the full cutoff, on the fine mesh with a search for lower electronic states, and on the coarse mesh, in our DFT code, 2 runs (191 to 192 atoms): 726 to 793 s each on 16 vCPUs (AMD EPYC).", "single points in PBEsol, RPBE, optB86b-vdW, in our DFT code, 2 runs (191 to 192 atoms): 202 to 213 s each on 8 vCPUs (AMD EPYC).", "relaxations of a reference crystal or molecule in each functional, in our DFT code, 8 runs (1 to 36 atoms): 5 to 49 s each on 8 vCPUs (AMD EPYC).", "a search for forms and paths with the learned potential PET-OMat-S 1.0, which only proposes structures (191 atoms): 1,367 s on 8 vCPUs (AMD EPYC).", "a stretch of the search for the lowest path, which is many r²SCAN relaxations and elastic bands, in our DFT code, 2 runs (191 atoms): 93 to 625 s each on one H100.", "a search for forms and paths with the learned potential PET-MAD-S 1.6, which only proposes structures (191 atoms): 5,229 s on 8 vCPUs (Intel Xeon).", "r²SCAN single points at the full cutoff, on the fine mesh with a search for lower electronic states, and on the coarse mesh, in our DFT code, 5 runs (191 to 192 atoms): 40 to 63 s each on one H100.", "single points in PBEsol, RPBE, optB86b-vdW, in our DFT code, 2 runs (191 to 192 atoms): 12 to 56 s each on one H100.", "a search for single sites' forms with the learned potential PET-OMat-S 1.0, which only proposes structures, 2 runs (191 to 192 atoms): 126 to 785 s each on 4 vCPUs (AMD EPYC).", "r²SCAN relaxations of one site, in our DFT code, 2 runs (191 to 192 atoms): 104 to 107 s each on 8 vCPUs (AMD EPYC, AMD EPYC 9755)."]}